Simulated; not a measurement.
{"formula": "CeU4CN4", "space_group": "R-3m", "property": "Bader charges", "method": {"name": "r²SCAN, with Bader's analysis of the density", "program": "our DFT code", "known_error": "In our tests on over 100 crystals, our DFT code's and VASP's mean charges of an element differed by 0.01 e in the median, and by about 0.3 e at most, in perchlorates, where our DFT code's match a calculation with all the electrons."}, "notes": ["Sites are numbered by element in the order of the structure's list, and are given only where an element's atoms differ by 0.05 e or more.", "A Bader charge is not an oxidation state: in a salt it's usually smaller, and in an alloy it also counts how the atoms share the space.", "Our own script averages the atoms' charges, and gives any maximum of the density on a bond between two like atoms of a non-metal or metalloid to those atoms.", "Electrons between the atoms, as in an electride, count as an atom's unless the density has a maximum there.", "The values leave out spin–orbit coupling.", "The remaining notes are on the crystal's structure and ground state.", "r²SCAN leaves the 4f electron of trivalent Ce at the Fermi level, which can make an insulator a metal. A partly filled 4f shell has several states in r²SCAN, and a calculation can end in one that is up to 0.1 eV per atom above the lowest.", "A partly filled 5f shell has several states in r²SCAN, and a calculation can end in one that is up to 0.1 eV per atom above the lowest, with another gap and another ranking of the magnetic orders. In our tests, r²SCAN's volumes for metals with moments on uranium ran from 4% too small to 7% too large.", "DFT can miss strong correlation in the 5f bands of uranium, so the real states at the Fermi level may be quite different.", "r²SCAN can give a metal moments that are too large, or that the real one lacks, and can choose the wrong order."], "caution": "The crystal's structure or ground state is in some doubt; see the notes after the results.", "structure": {"cell": {"a": 3.472, "c": 43.811}, "sites": [["Ce", "3a", 0, 0, 0], ["U", "6c", 0, 0, 0.2005], ["U", "6c", 0, 0, 0.4003], ["C", "3b", 0, 0, 0.5], ["N", "6c", 0, 0, 0.0991], ["N", "6c", 0, 0, 0.2972]], "relaxed_in": "r²SCAN", "starting_structure": "a calculated one, made by putting other elements into a structure from the Materials Project or the Crystallography Open Database and relaxing it with the learned potential PET-OMat"}, "values": {"mean_charges_e": {"Ce": 1.56, "U": 1.82, "C": -1.86, "N": -1.74}, "charges_of_unlike_sites_e": {"U1": 1.76, "U2": 1.87}, "mean_basin_volumes_Å3": {"Ce": 18.3, "U": 17.9, "C": 13.3, "N": 12.3}}, "ground_state": {"method": "r²SCAN", "program": "our DFT code", "energy_above_hull_meV_per_atom": 17, "magnetic_order": "antiferromagnetic"}, "notes_on_the_results": {"notes": ["The remaining notes are on the crystal's structure and ground state.", "The ground state's moments on uranium are the spins alone, without the orbital moments that spin–orbit coupling brings. The real moments on uranium, and their order, may be quite different, and in many such metals they vanish."]}, "run_times": {"this_property": ["Our DFT code, r²SCAN single point with Bader charges (20 atoms, 392 k-points, spin-polarised): 3.6 min on 16 vCPUs (Intel Xeon)."]}}